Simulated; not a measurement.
{"formula": "Nb2NiRuSn2", "space_group": "I-42d", "property": "phonon spectrum", "method": {"name": "harmonic phonons by finite displacements in r²SCAN", "program": "The DFT code for the forces and phonopy 4.13 for the interpolation, with our own scripts for the force constants and sums", "known_error": "In our tests of r²SCAN on insulators without moments, the highest optical frequency at Γ, without any longitudinal shift, was typically 1.3% from the measured one (91 crystals) and the entropy at 298 K 1.2% (62), with nine in ten within about 6 and 4%, but one soft polar mode was 30% too low."}, "notes": ["The force constants are from frozen waves at 4 distinct wavevectors, on a superlattice that is at least 12 Å across.", "The LO–TO splitting is from Born charges and ε∞ found by perturbation theory with r²SCAN.", "The optical frequencies at Γ are without the shift of the longitudinal modes.", "The sums over the modes are given whether or not the crystal survives to each temperature, and leave out anharmonicity and thermal expansion.", "An instability between the calculated wavevectors could be missed, as could a weak one to a uniform strain.", "The Debye temperature is that of a Debye spectrum with the same mean frequency, and can lie far from the usual one, which rests on the sound waves.", "The dispersion's lines are in the reciprocal axes of the conventional cell, and run from Γ up to the wave that doubles the primitive cell. A point with * is interpolated, which is least sure for the lowest branches, and can make a real mode imaginary. At ζ = 0 the longitudinal modes have their shift for that direction.", "Wavevectors q are in the reciprocal axes of the conventional cell.", "The values leave out spin–orbit coupling.", "The remaining notes are on the crystal's structure and ground state.", "In an intermetallic compound, boride, carbide or silicide of a transition metal, the gap in r²SCAN can be too wide as well as too narrow."], "structure": {"cell": {"a": 6.085, "c": 12.134}, "sites": [["Nb", "8d", 0.2532, 0.25, 0.125], ["Ni", "4a", 0, 0, 0], ["Ru", "4b", 0, 0, 0.5], ["Sn", "8d", 0.7626, 0.25, 0.125]], "relaxed_in": "r²SCAN", "starting_structure": "a calculated one from the Open Quantum Materials Database"}, "values": {"has_imaginary_modes": false, "highest_frequency_cm-1": 279, "optical_frequencies_at_gamma_cm-1": [94, 101, 104, 104, 107, 121, 132, 139, 139, 177, 177, 179, 179, 189, 189, 195, 196, 196, 211, 211, 221, 230, 230, 232, 234, 234, 236, 237, 240, 242, 242, 246, 248], "highest_longitudinal_frequency_at_gamma_cm-1": 279, "frequencies_at_zone_boundary_cm-1": {"q = (0, 0, 1)": [70, 70, 72, 72, 102, 102, 102, 102, 114, 114, 142, 142, 164, 164, 185, 185, 187, 187, 195, 195, 198, 198, 228, 228, 229, 229, 232, 232, 233, 233, 234, 234, 250, 250, 277, 277], "q = (1/2, 0, 1/2)": [76, 82, 86, 88, 101, 107, 119, 125, 127, 140, 146, 147, 159, 167, 170, 177, 189, 189, 196, 198, 201, 203, 204, 205, 224, 228, 229, 232, 233, 233, 237, 238, 246, 249, 265, 275], "q = (1/2, 1/2, 0)": [94, 94, 108, 108, 114, 114, 116, 116, 149, 149, 162, 162, 166, 166, 170, 170, 173, 173, 183, 183, 205, 205, 212, 212, 225, 225, 229, 229, 232, 232, 233, 233, 248, 248, 258, 258]}, "dispersion_cm-1": {"(ζ, 0, 0)": {"ζ = 0": [0, 0, 0, 94, 101, 104, 104, 107, 121, 132, 139, 139, 177, 177, 179, 179, 189, 189, 195, 196, 197, 211, 212, 221, 230, 231, 232, 234, 236, 237, 241, 241, 242, 246, 248, 278], "ζ = 1/2*": [70, 71, 92, 96, 105, 109, 112, 116, 137, 141, 150, 152, 162, 165, 165, 176, 183, 187, 190, 195, 199, 207, 207, 213, 224, 229, 229, 230, 232, 233, 236, 239, 243, 257, 260, 276], "ζ = 1": [70, 70, 72, 72, 102, 102, 102, 102, 114, 114, 142, 142, 164, 164, 185, 185, 187, 187, 195, 195, 198, 198, 228, 228, 229, 229, 232, 232, 233, 233, 234, 234, 250, 250, 277, 277]}, "(ζ, ζ, 0)": {"ζ = 0": [0, 0, 0, 94, 101, 104, 104, 107, 121, 132, 139, 139, 177, 177, 179, 179, 189, 189, 195, 196, 197, 211, 212, 221, 230, 231, 232, 234, 236, 237, 241, 241, 242, 246, 248, 278], "ζ = 1/4*": [55, 56, 101, 101, 108, 112, 118, 120, 122, 127, 140, 143, 168, 171, 175, 183, 184, 193, 194, 196, 199, 201, 206, 211, 228, 229, 230, 232, 234, 235, 240, 242, 244, 246, 251, 273], "ζ = 1/2": [94, 94, 108, 108, 114, 114, 116, 116, 149, 149, 162, 162, 166, 166, 170, 170, 173, 173, 183, 183, 205, 205, 212, 212, 225, 225, 229, 229, 232, 232, 233, 233, 248, 248, 258, 258]}, "(0, 0, ζ)": {"ζ = 0": [0, 0, 0, 94, 101, 104, 104, 107, 121, 132, 139, 139, 177, 177, 179, 179, 189, 189, 196, 196, 197, 211, 211, 221, 230, 230, 234, 234, 236, 237, 240, 242, 242, 246, 248, 279], "ζ = 1/2*": [39, 39, 75, 94, 94, 99, 102, 110, 118, 118, 118, 138, 181, 181, 185, 185, 189, 192, 192, 197, 197, 198, 219, 219, 229, 229, 232, 232, 233, 234, 236, 238, 248, 248, 267, 279], "ζ = 1": [70, 70, 72, 72, 102, 102, 102, 102, 114, 114, 142, 142, 164, 164, 185, 185, 187, 187, 195, 195, 198, 198, 228, 228, 229, 229, 232, 232, 233, 233, 234, 234, 250, 250, 277, 277]}}, "density_of_states": {"bin_width_cm-1": 20, "percent_of_modes": [0, 0, 1, 2, 6, 13, 6, 5, 9, 16, 8, 22, 7, 5]}, "mean_frequency_cm-1": 180, "mean_frequency_by_element_cm-1": {"Nb": 182, "Ni": 212, "Ru": 198, "Sn": 154}, "debye_temperature_of_the_mean_frequency_K": 345, "widest_gap_cm-1": 0, "zero_point_energy_meV_per_atom": 33.5, "vibrational_free_energy_meV_per_atom": {"50 K": 33, "100 K": 30, "200 K": 14, "298 K": -13, "600 K": -139, "1000 K": -365}, "vibrational_entropy_J_per_K_mol_atoms": {"50 K": 2.1, "100 K": 9.0, "200 K": 21.9, "298 K": 30.9, "600 K": 47.7, "1000 K": 60.3}, "isochoric_heat_capacity_J_per_K_mol_atoms": {"50 K": 5.4, "100 K": 14.7, "200 K": 21.5, "298 K": 23.3, "600 K": 24.5, "1000 K": 24.8}, "isochoric_specific_heat_at_298_K_J_per_g_K": 0.24, "mean_on_site_force_constant_N_per_m": {"Nb": 194, "Ni": 163, "Ru": 254, "Sn": 186}, "rms_displacement_along_one_axis_at_298_K_Å": {"Nb": 0.062, "Ni": 0.067, "Ru": 0.059, "Sn": 0.066}, "rms_displacement_along_one_axis_at_0_K_Å": {"Nb": 0.034, "Ni": 0.039, "Ru": 0.032, "Sn": 0.033}, "rms_displacement_by_axis_at_298_K_Å": {"Nb": {"c": 0.062, "perpendicular to c": 0.062}, "Ni": {"c": 0.067, "perpendicular to c": 0.067}, "Ru": {"c": 0.059, "perpendicular to c": 0.059}, "Sn": {"c": 0.066, "perpendicular to c": 0.066}}}, "ground_state": {"method": "r²SCAN", "program": "dft", "energy_above_hull_meV_per_atom": 0, "magnetic_order": "none"}, "notes_on_the_results": {"notes": ["The zone's boundary is listed only where a wave doubles the cell. The softest mode there has 48% of its kinetic energy on Sn, 27% on Nb and 16% on Ru, and moves the atoms mostly perpendicular to c. Sn moves furthest.", "The spectrum has no gap wider than 6 cm⁻¹."]}, "run_times": {"this_property": ["r²SCAN single point (12 atoms, 256 k-points): 39 s on 4 vCPUs (AMD EPYC).", "r²SCAN single point, 47 runs: from 22 s (12 atoms, 256 k-points) to 92 s (24 atoms, 128 k-points) on 16 vCPUs (AMD EPYC), summing to 39 min.", "r²SCAN DFPT permittivity and Born charges with their ground state (12 atoms, 200 k-points, further k-points of its own for the field's response): 36 s on 16 vCPUs (AMD EPYC).", "phonopy, phonon spectrum and thermal properties from given force constants (12 atoms): 3 s on 4 vCPUs (AMD EPYC).", "phonopy, phonon density of states from given force constants (12 atoms): 3 s on 4 vCPUs (AMD EPYC).", "phonopy, phonon dispersion from given force constants (12 atoms): 2 s on 4 vCPUs (AMD EPYC).", "Together these used 11 vCPU-hours."]}}